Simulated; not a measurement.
{"formula": "C10H9Br4N3Pt", "space_group": "P2_1/m", "property": "refractive index and optical absorption", "method": {"name": "r²SCAN+rVV10 by independent particles, moved to HSE06's gap, without excitons, local fields, phonons or spin–orbit coupling", "program": "dft", "known_error": "In our tests on three crystals of molecules or rare-gas atoms the refractive index was 6 to 9% too high, partly because their relaxed cells are denser than the measured ones."}, "notes": ["If p, d or f levels of Pt form a band edge, spin–orbit coupling mixes them, which can brighten a weak or forbidden transition, though not one that parity forbids, and can shrink the spread between polarisations.", "The onsets rest on HSE06's gap, which is too narrow in such crystals, and leave out excitons, which lower a real edge and so take back much of that error, or reverse it. In our two tests, that gap lay 0.3 and 0.4 eV above the measured edge of absorption.", "Coordinates of k are in the reciprocal axes of the conventional cell."], "caution": "Some of these results are doubtful; see the notes after them.", "values": {"refractive_index_at_long_wavelengths": 2.13, "electronic_permittivity": 4.53, "refractive_index_at_589_nm": 2.4, "refractive_index_at_589_nm_by_polarisation": {"at 24° from a": 2.08, "along b": 2.25, "at 46° from c": 2.82}, "birefringence_at_long_wavelengths": 0.322, "birefringence_at_589_nm": 0.741, "abbe_number": null, "onset_of_direct_absorption_at_1_per_μm_eV": 2.08, "onset_above_band_gap_eV": 0.15, "onset_of_direct_absorption_at_10_per_μm_eV": 2.47, "direct_absorption_at_589_nm_per_μm": 1.1, "efficiency_of_an_ideal_solar_cell_0.5_μm_thick_by_direct_absorption_percent": 19.7}, "structure": {"cell": {"a": 6.662, "b": 14.237, "c": 7.822, "beta": 112.55}, "sites": [["Pt", "2e", 0.0221, 0.25, 0.3105], ["C", "4f", 0.1696, 0.1634, 0.0317], ["C", "4f", 0.2204, 0.0889, 0.9389], ["C", "4f", 0.2295, 0.0674, 0.2883], ["C", "4f", 0.2765, 0.0032, 0.0254], ["C", "4f", 0.2892, 0.5071, 0.2064], ["N", "2e", 0.1272, 0.25, 0.9479], ["N", "4f", 0.1624, 0.1501, 0.1996], ["H", "2e", 0.1293, 0.25, 0.8186], ["H", "4f", 0.2162, 0.1008, 0.8008], ["H", "4f", 0.2263, 0.0628, 0.4251], ["H", "4f", 0.3127, 0.5552, 0.9534], ["H", "4f", 0.338, 0.5728, 0.2808], ["Br", "2e", 0.3567, 0.25, 0.5972], ["Br", "2e", 0.6851, 0.25, 0.0237], ["Br", "4f", 0.1497, 0.6303, 0.5622]], "relaxed_in": "r²SCAN+rVV10", "starting_structure": "a measured one from the Crystallography Open Database"}, "ground_state": {"method": "r²SCAN+rVV10", "program": "dft", "energy_above_hull_meV_per_atom": 215, "magnetic_order": "none"}, "notes_on_the_results": {"notes": ["Every transition is moved up by 0.67 eV, which makes the least direct gap 1.94 eV, as in HSE06. That is also its band gap, to within 0.02 eV.", "The transition across r²SCAN+rVV10's least direct gap, at the zone-boundary point k = (0.5, 0, −0.5), is weak: its Kane energy 2|p|²/m is 0.10 eV, as a mean over polarisations. The first transition at that point whose mean Kane energy is 1 eV or more lies 0.59 eV higher.", "Some polarisation reaches 1 per μm at 1.97 eV, and at 2.89 eV all of them do, a spread of 0.92 eV. The first polarisation lies at 53° from c and the last at 32° from a, 89° apart.", "Up to 9 eV, the mean ε₂, smoothed by 0.1 eV, has peaks of 2.7 at 2.6 eV, 4.0 at 4.0 eV, 4.4 at 4.8 eV and 5.7 at 5.9 eV.", "Light of 589 nm lies above the direct gap, so the index there is the real part of a complex one, which we haven't tested and which can change fast with the wavelength. The mean index rises by 0.0735 from 656 to 486 nm, for an Abbe number of 19.1, which doesn't count, since the crystal absorbs at or near those wavelengths.", "Sunlight (AM1.5G) offers 16.2 mA/cm² above the band gap of 1.93 eV, of which a film 500 nm thick on a mirror, with no reflection at its front, absorbs 13.1. With only the radiative loss of a perfect absorber with that gap, a film's efficiency would be 19.7%.", "The remaining notes are on the crystal's structure and ground state.", "In our tests on crystals of molecules, so narrow a gap in r²SCAN+rVV10 was typically 25 to 40% narrower than HSE06's."]}, "run_times": {"this_property": ["HSE06 single point with band energies (54 atoms, 18 k-points, bands at 7 k-points): 23 s on 32 vCPUs (AMD EPYC).", "r²SCAN+rVV10 single point with independent-particle optics (54 atoms, 24 k-points, 12-point k-mesh for the optics, 271 bands, k·p interpolation between the k-points): 51 s on 16 vCPUs (AMD EPYC).", "r²SCAN+rVV10 single point with independent-particle optics (54 atoms, 24 k-points, 1 k-point for the optics, 78 empty bands): 21 s on 16 vCPUs (AMD EPYC).", "Together these used 31 vCPU-minutes."]}}